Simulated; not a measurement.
{"formula": "Ca5Mg", "space_group": "C2/m", "property": "Bader charges", "method": {"name": "r²SCAN, with Bader's analysis of the density", "program": "our DFT code", "known_error": "In our tests on over 100 crystals, our DFT code's and VASP's mean charges of an element differed by 0.01 e in the median, and by about 0.3 e at most, in perchlorates, where our DFT code's match a calculation with all the electrons."}, "notes": ["A Bader charge is not an oxidation state: in a salt it's usually smaller, and in an alloy it also counts how the atoms share the space.", "Our own script averages the atoms' charges, and gives any maximum of the density on a bond between two like atoms of a non-metal or metalloid to those atoms.", "Electrons between the atoms, as in an electride, count as an atom's unless the density has a maximum there."], "caution": "Some of these results are doubtful; see the notes after them.", "values": {"mean_charges_e": {"Ca": null, "Mg": -3.44}, "mean_basin_volumes_Å3": {"Ca": 27.7, "Mg": 87.1}, "electrons_outside_the_atoms_per_formula_unit": null}, "structure": {"cell": {"a": 13.473, "b": 4.082, "c": 9.181, "beta": 110.44}, "sites": [["Ca", "2a", 0, 0, 0], ["Ca", "4i", 0.3318, 0, 0.1954], ["Ca", "4i", 0.3549, 0, 0.6451], ["Mg", "2c", 0, 0, 0.5]], "relaxed_in": "r²SCAN", "starting_structure": "a calculated one from the Alexandria database"}, "ground_state": {"method": "r²SCAN", "program": "our DFT code", "energy_above_hull_meV_per_atom": 29, "magnetic_order": "none"}, "notes_on_the_results": {"notes": ["The density has maxima away from the nuclei, whose 0.58 electrons per formula unit belong to no atom.", "Some are so faint that a small change of the density could remove them. Ca has +0.80 e with them and about +0.69 without, so its charge is not settled.", "The basins leave out 5% of the cell, where the density is under 0.001 electrons per bohr³ or belongs to no atom.", "The remaining notes are on the crystal's structure and ground state.", "Learned potentials relaxed some other structures of this formula and put them higher, and DFT didn't calculate them, so one may still be lower."]}, "run_times": {"this_property": ["Our DFT code, r²SCAN single point with Bader charges (6 atoms, 441 k-points): 13 s on 16 vCPUs (AMD EPYC)."]}}